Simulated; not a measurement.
{"formula": "MnSe", "space_group": "Fm-3m", "property": "surface energy and band edges", "of": {"face": "(2 1 0)", "termination": "MnSe, with MnSe at 1.21 Å beneath it as cut"}, "method": {"name": "r²SCAN on a slab, with HSE06 for the band edges that are marked so", "program": "dft", "known_error": "Magnets with a gap are untested, and on ten faces of other crystals ionisation energies were on average 0.8 eV too low in r²SCAN and 0.4 eV off in HSE06, and up to 1.7 and 1.1 too low."}, "notes": ["The slab was started in the crystal's magnetic order, and no other was tried at the face.", "The moments are sizes, for each element's outermost atoms, however deep those lie. Each is within a sphere whose radius is about 0.4 of its atom's shortest bond, so a change in that bond at the face changes the value by that alone.", "The cut breaks 18.3 Mn–Se (2.71 Å) bonds per nm², for the two new faces together.", "The slab's atoms weren't shaken in DFT, so any distortion that orders the orbitals at the face may have been missed. In our tests with a U on six faces whose ions have a choice of orbitals, shaking lowered two surface energies, by 12 and 23%.", "The slab is bare and stoichiometric. A learned potential (PET-OMat) chose its cut and starting positions, from which r²SCAN relaxed it, with its middle held. A reconstruction may have been missed.", "The remaining notes are on the crystal's structure and ground state.", "A real form can lie above another if it is made at high pressure or temperature. DFT can also misrank two forms, as r²SCAN puts rutile above anatase, and hcp Co above bcc.", "The competing phase MnSe in space group F-43m has its ions in tetrahedra, and isn't the usual form, which is rock salt.", "r²SCAN can choose the wrong magnetic order, or give one to a crystal that really has none."], "caution": "The crystal's structure or ground state is in some doubt; see the notes after the results.", "values": {"surface_energy_J_per_m2": 0.54, "ionisation_energy_eV": 4.71, "electron_affinity_eV": 3.2, "ionisation_energy_hse06_eV": 5.09, "electron_affinity_hse06_eV": 2.78, "gap_at_face_eV": 1.51, "tensile_surface_stress_averaged_over_directions_N_per_m": 1.0, "outer_atoms_move_out_from_slab_middle_A": {"Mn": -0.29, "Se": 0.14}, "moment_within_spheres_of_topmost_atoms_μB": {"Mn": 4.26}, "their_moment_within_spheres_in_the_crystal_μB": {"Mn": 4.37}}, "structure": {"cell": {"a": 5.423}, "sites": [["Mn", "4a", 0, 0, 0], ["Se", "4b", 0.5, 0.5, 0.5]], "relaxed_in": "r²SCAN", "starting_structure": "a measured one from the Crystallography Open Database", "slab": {"atoms": 56, "thickness_A": 17.0, "surface_cell": {"a": 6.63, "b": 10.15, "gamma": 77.4}}}, "ground_state": {"method": "r²SCAN", "program": "dft", "energy_above_hull_meV_per_atom": 40, "magnetic_order": "antiferromagnetic"}, "notes_on_the_results": {"notes": ["The remaining notes are on the crystal's structure and ground state.", "The crystal lies 40 meV per atom above another structure of this formula, a measured one (COD 1010117) in space group F-43m.", "Without a U, the gap in r²SCAN of a compound with moments on an open d shell can be several times too narrow."]}, "run_times": {"this_property": ["The learned potential PET-OMat, first guess at the structure, which DFT may not use (4 atoms): 6 s on 4 vCPUs (Intel Xeon).", "The learned potential PET-OMat, screening and relaxations of candidate slabs, 3 runs (at most 96 atoms): from 28 s (1 face) to 48 s (7 faces) on 16 vCPUs, summing to 1.9 min.", "r²SCAN relaxation in a fixed cell (24 atoms, 15 k-points, spin-polarised, cell with vacuum, 6 steps): 43 s on 4 vCPUs (Intel Xeon 6975P-C).", "r²SCAN single point, 2 runs (spin-polarised): 6 s (4 atoms, 162 k-points) and 52 s (24 atoms, 18 k-points, cell with vacuum) on 4 vCPUs (Intel Xeon).", "r²SCAN relaxation in a fixed cell, 7 runs (spin-polarised, cell with vacuum): from 30 s (32 atoms, 15 k-points, 5 steps) to 2.9 min (56 atoms, 12 k-points, 5 steps) on 16 vCPUs (AMD EPYC), summing to 11 min.", "r²SCAN single point, 13 runs (spin-polarised): from 16 s (36 atoms, 4 k-points, cell with vacuum) to 3.6 min (28 atoms, 135 k-points, cell with vacuum) on 16 vCPUs (AMD EPYC), summing to 13 min.", "r²SCAN single point, 5 runs (spin-polarised): from 8 s (4 atoms, 160 k-points) to 32 s (24 atoms, 8 k-points, cell with vacuum) on 4 vCPUs (AMD EPYC), summing to 89 s.", "r²SCAN single point with band energies, 4 runs (spin-polarised, cell with vacuum): from 49 s (32 atoms, 18 k-points, bands at 26 k-points) to 3.9 min (56 atoms, 12 k-points, bands at 20 k-points) on 16 vCPUs (AMD EPYC), summing to 11 min.", "r²SCAN single point with band energies (4 atoms, 108 k-points, bands at 1 k-point, spin-polarised): 5 s on 4 vCPUs (AMD EPYC).", "HSE06 single point with band energies (4 atoms, 108 k-points, bands at 3 k-points, spin-polarised): 10 s on 16 vCPUs (AMD EPYC).", "HSE06 single point, 4 runs (spin-polarised, cell with vacuum): from 1.7 min (24 atoms, 8 k-points) to 6.1 min (40 atoms, 10 k-points) on 16 vCPUs (AMD EPYC), summing to 12 min.", "Together these used 13 vCPU-hours.", "These runs were for 5 cuts of its faces together."]}}